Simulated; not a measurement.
{"series": "Hf(CH3O)(MeCp)(CH3)* → Hf(MeCp)(CH3)* + CH3O* (MeCp is methylcyclopentadienyl, C6H7), on the clean faces of conductors", "what_changes": "the face", "about": "These values are gathered from the members' own records, and the series may have further members that aren't given here. A pair of members is compared in the methods that have both. The methods disagree on it if two put it in opposite orders, each by more than any stated margin, and it's otherwise too close to tell if one is within that margin. Signs are counted likewise. A percentage is null where the mean size is within the margin. Agreement between methods doesn't show that they're right.", "quantities": [{"quantity": "the reaction's energy, in eV", "methods_and_checks": ["Plane-wave PAW DFT. rev-vdW-DF2 made the structures and vibrations, from starts that learned potentials proposed, and r²SCAN+rVV10, optB88-vdW and RPBE are single points on those structures. optB88-vdW is close kin to rev-vdW-DF2, so their agreement shows little, and RPBE has no dispersion, so it binds large fragments too weakly. A star marks what is adsorbed. Each fragment is alone in its cell on a clean face, where a film that grows is crowded and rough. Energies are electronic, with no zero-point energy unless they say so. Against 9 binding energies of H, O and small molecules on Ru, Rh and Ir, derived from measurements, the mean absolute error was 0.33 eV (29% of the mean size) in rev-vdW-DF2, 0.49 (43%) in r²SCAN+rVV10, 0.33 (29%) in optB88-vdW and 0.29 (25%) in RPBE. In rev-vdW-DF2, all of them were too strong. RPBE's error is mostly that of NH₃ and two alkanes, which it binds too weakly or not at all. In rev-vdW-DF2, 7 differences between them of over 0.2 eV (0.61 on average) were 25% off, and 100% had the right sign. So rev-vdW-DF2 missed our pass mark (0.2 eV and 25%, with differences under 50% off and 85% right in sign). Trends between faces are barely tested. No measured case had a halogen, a precursor or a large ligand, or was on Mo or a compound. In all 26 whole reactions that were checked against tabulated enthalpies (of metal halides, carbonyls and RuO₄), all four methods put the way from the gaseous precursor to the film too far uphill, by a mean 1.6 to 1.9 eV a molecule (47% to 57% of the mean size). Their spread doesn't show this error, and how it's shared among the steps is unknown."], "members": [{"member": "HfN(100)", "rev-vdW-DF2": 0.51, "r²SCAN+rVV10": 0.42, "optB88-vdW": 0.48, "RPBE": 0.13}, {"member": "HfSi(210)", "rev-vdW-DF2": 0.6, "r²SCAN+rVV10": 0.71, "optB88-vdW": 0.64, "RPBE": 0.25}], "agreement": {"margin": 0.05, "all methods but RPBE": {"on_each_member's_sign": {"agree": 2, "disagree": 0}, "on_each_pair's_order": {"agree": 1, "disagree": 0}}, "all methods": {"on_each_member's_sign": {"agree": 2, "disagree": 0}, "on_each_pair's_order": {"agree": 1, "disagree": 0}}, "r²SCAN+rVV10 against rev-vdW-DF2": {"on_each_member's_sign": {"agree": 2, "disagree": 0}, "on_each_pair's_order": {"agree": 1, "disagree": 0}, "mean_difference": 0.01, "mean_absolute_difference_as_percent_of_the_mean_size": 18.0, "mean_absolute_difference_in_changes_between_members_as_percent_of_their_mean_size": 222.2}, "optB88-vdW against rev-vdW-DF2": {"on_each_member's_sign": {"agree": 2, "disagree": 0}, "on_each_pair's_order": {"agree": 1, "disagree": 0}, "mean_difference": 0.005, "mean_absolute_difference_as_percent_of_the_mean_size": 6.3, "mean_absolute_difference_in_changes_between_members_as_percent_of_their_mean_size": 77.8}, "RPBE against rev-vdW-DF2": {"on_each_member's_sign": {"agree": 2, "disagree": 0}, "on_each_pair's_order": {"agree": 1, "disagree": 0}, "mean_difference": -0.365, "mean_absolute_difference_as_percent_of_the_mean_size": 65.8, "mean_absolute_difference_in_changes_between_members_as_percent_of_their_mean_size": 33.3}}}, {"quantity": "the barrier, as the rise from the reactants to the highest of them, the top and the products, in eV", "methods_and_checks": ["Plane-wave PAW DFT. rev-vdW-DF2 made the structures and vibrations, from starts that learned potentials proposed, and r²SCAN+rVV10, optB88-vdW and RPBE are single points on those structures. optB88-vdW is close kin to rev-vdW-DF2, so their agreement shows little, and RPBE has no dispersion, so it binds large fragments too weakly. A star marks what is adsorbed. Each fragment is alone in its cell on a clean face, where a film that grows is crowded and rough. Energies are electronic, with no zero-point energy unless they say so. Against 15 barriers of small molecules on Ru, Rh, Ir and NiAl, derived from measurements (three are those of functionals that match molecular beams, one of them RPBE), the mean absolute error was 0.41 eV (46% of the mean size) in rev-vdW-DF2, 0.50 (55%) in r²SCAN+rVV10, 0.35 (39%) in optB88-vdW and 0.16 (18%) in RPBE. On average rev-vdW-DF2 put the 7 from the gas 0.56 eV (77%) too low, the 5 splittings on the surface 0.29 eV (31%) too low and the 3 recombinations 0.28 eV (22%) too high. In rev-vdW-DF2, 29 differences between them of over 0.2 eV (0.87 on average) were 58% off, and 86% had the right sign. So rev-vdW-DF2 missed our pass mark (0.2 eV and 25%, with differences under 50% off and 85% right in sign). RPBE met it. Trends between faces are barely tested. No measured case had a halogen, a precursor or a large ligand, or was on Mo or a silicide. In all 26 whole reactions that were checked against tabulated enthalpies (of metal halides, carbonyls and RuO₄), all four methods put the way from the gaseous precursor to the film too far uphill, by a mean 1.6 to 1.9 eV a molecule (47% to 57% of the mean size). Their spread doesn't show this error, and how it's shared among the steps is unknown."], "members": [{"member": "HfN(100)", "rev-vdW-DF2": 1.2, "r²SCAN+rVV10": 1.16, "optB88-vdW": 1.15, "RPBE": 1.12}, {"member": "HfSi(210)", "rev-vdW-DF2": 1.28, "r²SCAN+rVV10": 1.42, "optB88-vdW": 1.32, "RPBE": 1.34}], "agreement": {"margin": 0.05, "all methods but RPBE": {"on_each_member's_sign": {"agree": 2, "disagree": 0}, "on_each_pair's_order": {"agree": 1, "disagree": 0}}, "all methods": {"on_each_member's_sign": {"agree": 2, "disagree": 0}, "on_each_pair's_order": {"agree": 1, "disagree": 0}}, "r²SCAN+rVV10 against rev-vdW-DF2": {"on_each_member's_sign": {"agree": 2, "disagree": 0}, "on_each_pair's_order": {"agree": 1, "disagree": 0}, "mean_difference": 0.05, "mean_absolute_difference_as_percent_of_the_mean_size": 7.3, "mean_absolute_difference_in_changes_between_members_as_percent_of_their_mean_size": 225.0}, "optB88-vdW against rev-vdW-DF2": {"on_each_member's_sign": {"agree": 2, "disagree": 0}, "on_each_pair's_order": {"agree": 1, "disagree": 0}, "mean_difference": -0.005, "mean_absolute_difference_as_percent_of_the_mean_size": 3.6, "mean_absolute_difference_in_changes_between_members_as_percent_of_their_mean_size": 112.5}, "RPBE against rev-vdW-DF2": {"on_each_member's_sign": {"agree": 2, "disagree": 0}, "on_each_pair's_order": {"agree": 1, "disagree": 0}, "mean_difference": -0.01, "mean_absolute_difference_as_percent_of_the_mean_size": 5.6, "mean_absolute_difference_in_changes_between_members_as_percent_of_their_mean_size": 175.0}}}]}